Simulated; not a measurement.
{"formula": "YTaN2", "space_group": "R-3m", "property": "plasma frequency and Fermi velocity", "method": {"name": "r²SCAN", "program": "The DFT code and BoltzTraP2 26.3.1", "known_error": "In our tests on 28 metals, its plasma frequencies missed the measured ones by 13% in the median and were mostly too high, most of all in the magnets Fe and FeSn, at 1.7 and 2.6 times the measured."}, "notes": ["BoltzTraP2 interpolated the bands from 1030 irreducible k-points. The sums over the Fermi surface are at 300 K, without spin–orbit coupling. The plasma frequency is Drude's, unscreened. All electrons are taken to have one mean free path λ, which isn't calculated. Correlations that make electrons heavier are left out."], "caution": "The crystal's structure or ground state is in some doubt; see the notes after the results.", "values": {"plasma_frequency_eV": 5.86, "rms_fermi_velocity_1e5_m_per_s": 7.08, "resistivity_times_mean_free_path_1e-16_ohm_m2": 10.8, "lowest_plasma_frequency_eV": 4.87, "highest_plasma_frequency_eV": 6.29, "resistivity_times_mean_free_path_along_best_axis_1e-16_ohm_m2": 9.53, "resistivity_times_mean_free_path_along_worst_axis_1e-16_ohm_m2": 14.8}, "structure": {"cell": {"a": 3.235, "c": 16.092}, "sites": [["Y", "3a", 0, 0, 0], ["Ta", "3b", 0, 0, 0.5], ["N", "6c", 0, 0, 0.2401]], "relaxed_in": "r²SCAN", "starting_structure": "a calculated one from the Alexandria database"}, "ground_state": {"method": "r²SCAN", "program": "dft", "energy_above_hull_meV_per_atom": 110, "magnetic_order": "none"}, "notes_on_the_results": {"notes": ["The plasma frequency is 6.29 eV in the ab plane and 4.87 along c, with a root mean square of 5.86. On their own k-mesh, these sums have 0.32 states per eV and atom at the Fermi level.", "The resistivity times λ is 9.53 × 10⁻¹⁶ Ω m² in the ab plane and 14.8 along c, with a harmonic mean of 10.8.", "The remaining notes are on the crystal's structure and ground state.", "Another structure of this formula, one built by analogy with a form of ScTaN₂, in space group P6_3/mmc, lies 86 meV per atom below the crystal."]}, "run_times": {"this_property": ["r²SCAN single point with band energies, 5 runs (4 atoms, 864 k-points): from 7 s (bands at 144 k-points) to 11 s (bands at 1,030 k-points) on 4 vCPUs (AMD EPYC), summing to 47 s.", "BoltzTraP2, band interpolation and Boltzmann transport, 3 runs (4 atoms, 3 bands): from 7 s (144 irreducible k-points) to 10 s (1,030 irreducible k-points) on 4 vCPUs (AMD EPYC), summing to 25 s.", "Together these used 4.8 vCPU-minutes."]}}